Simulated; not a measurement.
{"formula": "BiTeI", "space_group": "P3m1", "property": "the electronic and static permittivities, Born charges and optical vibrations at Γ", "method": {"name": "the dielectric response, starting from the crystal as relaxed in HSE06", "program": "our DFT code", "run_in": "HSE06", "as_run": ["Our DFT code calculated the response to a field and the vibrations at Γ by perturbation theory in HSE06, for the relaxed crystal."], "by_quantity": ["birefringence: HSE06, of the electrons alone, at long wavelengths; in size", "refractive index: HSE06, of the electrons alone, at long wavelengths"], "in_general": "Perturbation theory gives the electronic permittivity and, except in most magnets, the Born charges. Where it can't take the ground state's functional, another stands in. Harmonic vibrations give the ions' part. Against measurements, r²SCAN's electronic permittivity was typically 5% off (HSE06's 2%), at worst 31% high or 66% low, and the top frequency 3%. Across 120 crystals, r²SCAN's static permittivity was typically 4% off below 20, and 21% above. Our DFT code gives the electrons' response and force constants. A repeat uses VASP. Our own scripts take slopes where runs give only forces or Berry phases, impose symmetry and sum rules, find the modes, and apply Gonze and Lee's formulas.", "caveats": ["It is sometimes given in P3, a subgroup of this structure's P3m1."]}, "notes": ["Our DFT code calculated the response to a field and the vibrations at Γ by perturbation theory in HSE06, for the relaxed crystal."], "structure": {"cell": {"a": 4.384, "c": 7.425}, "sites": [["Bi", "1a", 0, 0, 0], ["Te", "1b", "1/3", "2/3", 0.2256], ["I", "1c", "2/3", "1/3", 0.721]], "relaxed_in": "HSE06", "starting_structure": "a calculated one from the Materials Project"}, "values": {"electronic_permittivity": 8.79, "static_permittivity": 24.3, "refractive_index": 2.964, "birefringence": 0.985, "lowest_optical_vibration_at_Γ_in_cm⁻¹": 58, "highest_vibration_at_Γ_without_the_longitudinal_shift_in_cm⁻¹": 153, "highest_vibration_at_Γ_with_the_longitudinal_shift_in_cm⁻¹": 156}, "notes_on_the_results": {"notes": ["Electronic permittivity ε∞, with the ions held: 10.60 in the plane of a and b and 5.16 along c, with a mean of 8.79. Well below the gap and above the vibrations, the mean gives a refractive index of 2.964, and the birefringence is 0.985, with the lower index for a field along c.", "Born charges in e, as means over directions: Bi +4.18 (principal values +1.38, +5.59 and +5.59), Te −1.98 (principal values −2.88, −2.88 and −0.17), I −2.20 (principal values −2.71, −2.71 and −1.20). For a shift and a field along c they are +1.38, −0.17 and −1.20.", "Static permittivity, with the ions free and the cell held: 33.5 in the plane of a and b and 5.78 along c, with a mean of 24.3. Of the 15.5 that the ions add to the mean, 12.9 comes from the vibration at 58 cm⁻¹ (kinetic energy 65% I and 34% Bi) and 2.39 from that at 109 cm⁻¹ (72% Te and 20% Bi). The polar vibrations' mean frequency, weighted by what each adds and taken over inverse squares, is 62 cm⁻¹.", "Optical vibrations at Γ, without the longitudinal shift, in cm⁻¹: 58* (×2), 99*, 109* (×2), 153*. Those marked * are infrared-active. The lowest one's kinetic energy is 65% I and 34% Bi, and the highest one's 49% Te and 48% Bi. With the field that a long polar wave brings, the highest frequency in any direction is 156 cm⁻¹."]}, "run_times": {"this_calculation": ["Our DFT code, HSE06 DFPT Γ-point phonons with their ground state (3 atoms, 144 k-points): 2.1 min on 32 vCPUs (AMD EPYC).", "Our DFT code, HSE06 single point (3 atoms, 48 k-points): 9 s on 16 vCPUs (Intel Xeon).", "Our DFT code, HSE06 DFPT permittivity and Born charges with their ground state (3 atoms, 48 k-points, 4×4×4 k-mesh for the field's response in a reduced basis, 18-point k-mesh for the exact exchange in that response): 2.3 min on 32 vCPUs (Intel Xeon).", "Together these used 2.4 vCPU-hours."]}}